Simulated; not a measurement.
{"formula": "Hg11Ga4P4Cl16", "space_group": "C2/m", "property": "electric field gradients and quadrupole couplings", "method": {"name": "r²SCAN+rVV10", "program": "dft", "known_error": "These runs use's own PAW data, which differ from the ground state's."}, "notes": ["The gradients are for atoms at rest. Vzz is the tensor's principal value of largest size. A coupling is the size of eQVzz/h, for the isotope's tabulated quadrupole moment Q (Stone, IAEA, INDC(NDS)-0833, 2021). A site's number counts its element's sites in the structure's order.", "Spin–orbit coupling is left out, which can move the gradients at and beside Hg. In our tests it moved some heavy elements' by next to nothing, and Bi's in Bi₂Se₃ by over half.", "The remaining notes are on the crystal's structure and ground state.", "The gap in r²SCAN+rVV10 is typically 20 to 30% too narrow, by our tests."], "caution": "The crystal's structure or ground state is in some doubt; see the notes after the results.", "values": {"sites": {"Hg1": {"Vzz_1e21_V_per_m2": -77.8, "asymmetry": 0.13, "Vzz_axis": "along c (towards a neighbouring Hg)", "isotope": "201Hg", "quadrupole_coupling_size_MHz": 728, "highest_NQR_line_MHz": 365}, "Hg2": {"Vzz_1e21_V_per_m2": -70.3, "asymmetry": 0.01, "Vzz_axis": "along c (along its bonds to Hg and P)", "isotope": "201Hg", "quadrupole_coupling_size_MHz": 658, "highest_NQR_line_MHz": 329}, "Hg3": {"Vzz_1e21_V_per_m2": -86.5, "asymmetry": 0.01, "Vzz_axis": "towards a neighbouring P", "isotope": "201Hg", "quadrupole_coupling_size_MHz": 809, "highest_NQR_line_MHz": 405}, "Hg4": {"Vzz_1e21_V_per_m2": -77.3, "asymmetry": 0.01, "Vzz_axis": "along its bonds to Hg and P", "isotope": "201Hg", "quadrupole_coupling_size_MHz": 724, "highest_NQR_line_MHz": 362}, "Hg5": {"Vzz_1e21_V_per_m2": -86.6, "asymmetry": 0.02, "Vzz_axis": "towards a neighbouring P", "isotope": "201Hg", "quadrupole_coupling_size_MHz": 810, "highest_NQR_line_MHz": 405}, "Ga1": {"Vzz_1e21_V_per_m2": 1.54, "asymmetry": 0.55, "isotope": "69Ga", "quadrupole_coupling_size_MHz": 6.36, "highest_NQR_line_MHz": 3.33}, "Ga2": {"Vzz_1e21_V_per_m2": -3.39, "asymmetry": 0.08, "isotope": "69Ga", "quadrupole_coupling_size_MHz": 14.0, "highest_NQR_line_MHz": 7.03}, "P1": {"Vzz_1e21_V_per_m2": -0.68, "asymmetry": 0.64}, "P2": {"Vzz_1e21_V_per_m2": 0.101, "asymmetry": 0.76}, "Cl1": {"Vzz_1e21_V_per_m2": 16.5, "asymmetry": 0.08, "isotope": "35Cl", "quadrupole_coupling_size_MHz": 32.6, "highest_NQR_line_MHz": 16.3}, "Cl2": {"Vzz_1e21_V_per_m2": 14.4, "asymmetry": 0.0, "isotope": "35Cl", "quadrupole_coupling_size_MHz": 28.4, "highest_NQR_line_MHz": 14.2}, "Cl3": {"Vzz_1e21_V_per_m2": 18.6, "asymmetry": 0.17, "isotope": "35Cl", "quadrupole_coupling_size_MHz": 36.8, "highest_NQR_line_MHz": 18.5}, "Cl4": {"Vzz_1e21_V_per_m2": 14.9, "asymmetry": 0.01, "isotope": "35Cl", "quadrupole_coupling_size_MHz": 29.4, "highest_NQR_line_MHz": 14.7}, "Cl5": {"Vzz_1e21_V_per_m2": 14.8, "asymmetry": 0.08, "isotope": "35Cl", "quadrupole_coupling_size_MHz": 29.3, "highest_NQR_line_MHz": 14.6}, "Cl6": {"Vzz_1e21_V_per_m2": 16.1, "asymmetry": 0.11, "isotope": "35Cl", "quadrupole_coupling_size_MHz": 31.8, "highest_NQR_line_MHz": 15.9}}}, "structure": {"cell": {"a": 12.682, "b": 7.288, "c": 22.267, "beta": 102.16}, "sites": [["Hg", "2a", 0, 0, 0], ["Hg", "4i", 0.0058, 0, 0.1176], ["Hg", "4i", 0.2044, 0, 0.2844], ["Hg", "4i", 0.4611, 0, 0.4417], ["Hg", "8j", -0.0454, 0.2508, 0.279], ["Ga", "4i", 0.2522, 0, 0.6143], ["Ga", "4i", 0.3183, 0, 0.1156], ["P", "4i", 0.0219, 0, 0.2306], ["P", "4i", 0.3914, 0, 0.3309], ["Cl", "4i", 0.0778, 0, 0.5824], ["Cl", "4i", 0.2883, 0, 0.7154], ["Cl", "4i", 0.2812, 0, 0.0168], ["Cl", "4i", 0.5071, 0, 0.8466], ["Cl", "8j", 0.2483, 0.2592, 0.8457], ["Cl", "8j", 0.1745, 0.253, 0.4147]], "relaxed_in": "r²SCAN+rVV10", "starting_structure": "a measured one from the Crystallography Open Database"}, "ground_state": {"method": "r²SCAN+rVV10", "program": "dft", "energy_above_hull_meV_per_atom": 0, "magnetic_order": "none"}, "notes_on_the_results": {"notes": ["We haven't compared a gradient at Hg1, Hg2, Hg3, Hg4 and Hg5 with measurement, so the known error doesn't cover it.", "The remaining notes are on the crystal's structure and ground state.", "The crystal's relaxation moved far from the starting structure."]}, "run_times": {"this_property": ["r²SCAN+rVV10 single point with electric field gradients (35 atoms, 50 k-points): 80 s on 4 vCPUs (Intel Xeon)."]}}